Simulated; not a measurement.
{"formula": "CoPd9Cu2", "space_group": "P4/mmm", "property": "plasma frequency and Fermi velocity", "method": {"name": "r²SCAN", "program": "The DFT code and BoltzTraP2 26.3.1", "known_error": "In our tests on 28 metals, its plasma frequencies missed the measured ones by 13% in the median and were mostly too high, most of all in the magnets Fe and FeSn, at 1.7 and 2.6 times the measured."}, "notes": ["BoltzTraP2 interpolated the bands from 5325 irreducible k-points. The sums over the Fermi surface are at 300 K, without spin–orbit coupling. The plasma frequency is Drude's, unscreened. All electrons are taken to have one mean free path λ, which isn't calculated. Correlations that make electrons heavier are left out.", "These are the figures of the magnetic order that is given, and can change much with that order.", "The remaining notes are on the crystal's structure and ground state.", "r²SCAN puts the magnetic metals Cr, Fe and Co too low in energy beside many of their compounds, so one that has been made can seem unstable, most of all where that element is among its competing phases.", "r²SCAN can give a metal moments that are too large, or that the real one lacks, and can choose the wrong order."], "caution": "The crystal's structure or ground state is in some doubt; see the notes after the results.", "structure": {"cell": {"a": 3.843, "c": 11.534}, "sites": [["Co", "1a", 0, 0, 0], ["Pd", "1c", 0.5, 0.5, 0], ["Pd", "2e", 0, 0.5, 0.5], ["Pd", "2h", 0.5, 0.5, 0.3332], ["Pd", "4i", 0, 0.5, 0.1664], ["Cu", "2g", 0, 0, 0.3345]], "relaxed_in": "r²SCAN", "starting_structure": "a calculated one from the Alexandria database"}, "values": {"plasma_frequency_eV": 5.67, "rms_fermi_velocity_1e5_m_per_s": 4.36, "resistivity_times_mean_free_path_1e-16_ohm_m2": 8.43, "lowest_plasma_frequency_eV": 5.37, "highest_plasma_frequency_eV": 5.82, "resistivity_times_mean_free_path_along_best_axis_1e-16_ohm_m2": 8.17, "resistivity_times_mean_free_path_along_worst_axis_1e-16_ohm_m2": 9.01, "spin_polarisation_of_current_percent": 34}, "ground_state": {"method": "r²SCAN", "program": "dft", "energy_above_hull_meV_per_atom": 17, "magnetic_order": "ferromagnetic", "kind_of_order_is_decided_in_this_method": false}, "notes_on_the_results": {"notes": ["The plasma frequency is 5.82 eV in the ab plane and 5.37 along c, with a root mean square of 5.67.", "The resistivity times λ is 8.17 × 10⁻¹⁶ Ω m² in the ab plane and 9.01 along c, with a harmonic mean of 8.43.", "The mean plasma frequency is 4.64 eV for the majority spin and 3.27 eV for the minority spin, which add in squares. In these sums the two spins have 0.35 and 0.57 states per eV and atom, with root-mean-square velocities of 5.78 and 3.19 × 10⁵ m/s. With one relaxation time, the current's spin polarisation is 34%, in favour of the majority spin.", "The remaining notes are on the crystal's structure and ground state.", "The magnetic order is undecided, since the lowest states are too close to rank with confidence."]}, "run_times": {"this_property": ["r²SCAN single point with band energies, 34 runs (12 atoms, 1,024 k-points, spin-polarised): from 28 s (bands at 56 k-points) to 73 s (bands at 255 k-points) on 16 vCPUs, summing to 23 min.", "BoltzTraP2, band interpolation and Boltzmann transport, 5 runs (12 atoms): from 14 s (22 bands, 56 irreducible k-points) to 50 s (24 bands, 1,944 irreducible k-points) on 4 vCPUs (AMD EPYC), summing to 2.4 min.", "BoltzTraP2, band interpolation and Boltzmann transport (12 atoms, 24 bands, 5,325 irreducible k-points): 3.7 min on 32 vCPUs (AMD EPYC).", "Together these used 8.4 vCPU-hours."]}}